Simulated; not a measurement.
{"formula": "Zr6Co16Ge7", "space_group": "Fm-3m", "property": "magnetic moments under pressure", "method": {"name": "r²SCAN, from cells of slightly less and more volume with the shape and atoms relaxed, at 0 K", "program": "dft", "known_error": "In our tests of r²SCAN on three strongly magnetic metals, the net moment's fall with pressure was within 12% of the measured one in two of them, but three times too small in YFe₂, and in 29 crystals whose d ln m/d ln V was 1 or more, another meta-GGA found no magnetic order in half, and typically differed by a factor of two in the rest."}, "notes": ["The remaining notes are on the crystal's structure and ground state.", "r²SCAN puts the magnetic metals Cr, Fe and Co too low in energy beside many of their compounds, so one that has been made can seem unstable, most of all where that element is among its competing phases.", "r²SCAN can give a metal moments that are too large, or that the real one lacks, and can choose the wrong order."], "values": {"log_moment_slope_with_log_volume": 2.06, "hydrostatic_bulk_modulus_GPa": 174}, "structure": {"cell": {"a": 11.574}, "sites": [["Zr", "24e", 0.2907, 0, 0], ["Co", "32f", 0.1206, 0.1206, 0.1206], ["Co", "32f", 0.3258, 0.3258, 0.3258], ["Ge", "4a", 0, 0, 0], ["Ge", "24d", 0, 0.25, 0.25]], "relaxed_in": "r²SCAN", "starting_structure": "a calculated one from the Materials Project"}, "ground_state": {"method": "r²SCAN", "program": "dft", "energy_above_hull_meV_per_atom": 37, "magnetic_order": "antiferromagnetic"}, "notes_on_the_results": {"notes": ["With 2% less and more volume (steps of 0.02 in ln V), and the shape and atoms relaxed, in the same magnetic order, the pressure changes by +3.66 and −3.31 GPa, which is a bulk modulus of 174 GPa.", "The integral of the spin density's size, which is 0.76 μB per atom, changes by −4.17% when squeezed and by +4.08% when stretched, so d ln m/d ln V is 2.06."]}, "run_times": {"this_property": ["r²SCAN relaxation in a fixed cell, 3 runs (29 atoms, 6×6×6 k-mesh, spin-polarised): from 71 s (2 steps) to 2.4 min (4 steps) on 16 vCPUs (Intel Xeon), summing to 5.5 min."]}}